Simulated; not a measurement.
{"formula": "VO2", "space_group": "P2_1/c", "property": "relaxed structure and formation energy", "method": {"name": "r²SCAN+U (U = 1 eV on V)", "program": "dft", "known_error": "On oxides and halides with a U in our tests, it missed measured formation enthalpies by 0.03 eV per atom and volumes by 1% on average. Its competing phases and elements may have used any of our builds. Put on one zero, their energies agreed within 0.13 meV per atom in nine of ten, but about one magnetic run in fifty ended in another state."}, "notes": ["A learned potential took the relaxation's first steps, and DFT finished it. No distortion of lower symmetry was looked for, except any that an order of spins or orbitals brings, so the crystal may be unstable against one.", "The hull is built from a list of measured and predicted phases of these elements, in the same method. Most of those were relaxed by a learned potential and then loosely by DFT, which in a few left the potential's cell as it was.", "The energies of the metals with a U, and of O₂, F₂ and Cl₂, each have a shift that is fitted to measured formation enthalpies.", "A label such as V1 counts that element's sites, in the structure's order.", "A crystal with this formula and space group has been made, but this one began from another, predicted structure, and needn't have the same arrangement of atoms.", "The formation energy is relative to V's fitted energy and O₂'s fitted energy.", "In our tests on six oxides and oxyhalides of Ti or V with one d electron, the gap in r²SCAN with a U was 0.1 to 0.7 eV too narrow in three, but about 0.8 too wide in the three whose measured gaps are only 0.1 to 0.2 eV.", "r²SCAN+U can choose the wrong magnetic order, or give one to a crystal that really has none.", "A U can give moments to a compound with one d electron that really has none, as it does the metal SrVO₃, and VO₂, whose ions really pair."], "caution": "Some of these results are doubtful; see the notes after them.", "values": {"formation_energy_eV_per_atom": -2.44, "energy_above_hull_meV_per_atom": 25, "band_gap_eV": 0.32, "gap_is_direct": false, "least_direct_gap_eV": 0.35, "density_g_per_cm3": 4.46, "volume_Å3_per_atom": 10.29, "magnetic_order": "ferromagnetic", "kind_of_order_is_decided_in_this_method": true, "net_moment_μB_per_formula_unit": 1.0, "dimensions_of_bonding": 3, "is_polar": false, "nearest_neighbours_Å": {"V–O": 1.74}, "neighbours": {"V1": "6 O at 1.74 to 2.07 Å [VO₆ octahedron, uneven bonds, angles 75 to 106°]", "V2": "6 O at 1.84 to 2.00 Å [VO₆ octahedron, angles 78 to 103°]", "O1": "3 V (1 at 1.86 and 2 at 1.96 Å)", "O2": "3 V (1 at 1.74, 1 at 2.00 and 1 at 2.04 Å)", "O3": "3 V (1 at 1.88, 1 at 1.93 and 1 at 1.94 Å)", "O4": "3 V (1 at 1.84, 1 at 1.96 and 1 at 2.07 Å)"}, "shortest_distances_of_other_pairs_Å": {"V–V": 2.88}, "lowest_mixture_of_other_formulas": [{"formula": "V8O15", "space_group": "P-1", "share_of_atoms": 0.548, "formation_energy_eV_per_atom": -2.483, "structure_is_from": "the Materials Project"}, {"formula": "V6O13", "space_group": "C2/m", "share_of_atoms": 0.452, "formation_energy_eV_per_atom": -2.405, "structure_is_from": "the Materials Project"}], "energy_above_that_mixture_meV_per_atom": 7}, "measured": ["Measured on VO2 (monoclinic M): band gap 0.7 eV (approximate, insulating low-temperature phase).", "Measured on VO2 (phase not stated): band gap 0.6 eV (approximate value).", "Measured on VO2 (monoclinic): band gap 0.6 eV (semiconducting phase, approximate value).", "Measured on VO2 (tetragonal, P42/mnm): density 4.65 g/cm³ (theoretical density).", "Measured on VO2 (C4 (rutile type), P42/mnm): density 4.65 g/cm³.", "Measured on VO2 (II): formation enthalpy -721 kJ/mol (298 K).", "Measured on VO2 (α): formation enthalpy -714.1 kJ/mol, or -2.467 eV/atom (298 K).", "Measured on VO2 (C2/m): volume 11.42 Å³/atom (diffraction)."], "structure": {"cell": {"a": 5.386, "b": 5.062, "c": 9.061, "beta": 90.24}, "sites": [["V", "4e", 0.0936, 0.1467, 0.1247], ["V", "4e", 0.394, 0.6305, 0.1325], ["O", "4e", 0.1115, 0.0384, 0.7302], ["O", "4e", 0.1457, 0.6876, 0.5033], ["O", "4e", 0.3475, 0.1701, 0.5133], ["O", "4e", 0.389, 0.546, 0.7246]], "relaxed_in": "r²SCAN+U (U = 1 eV on V)", "before_relaxation": {"source": "a calculated one from the Materials Project", "space_group": "P2_1/c", "cell": {"a": 5.484, "b": 5.15, "c": 9.219, "beta": 90.58}, "sites": [["V", "4e", 0.0976, 0.1428, 0.1267], ["V", "4e", 0.3897, 0.6312, 0.1304], ["O", "4e", 0.1113, 0.0385, 0.7304], ["O", "4e", 0.1446, 0.6866, 0.5041], ["O", "4e", 0.3497, 0.1711, 0.5153], ["O", "4e", 0.3872, 0.5454, 0.7253]]}}, "notes_on_the_results": {"notes": ["Through its 6 O, each V shares edges with 3 V, and corners with 6 V (V–O–V 122 to 159°).", "The crystal lies 25 meV per atom above another structure of this formula, one from our own calculations in space group P2_1/c too but with its atoms arranged differently. That structure has a formation energy of −2.465 eV per atom and 9.8 Å³ per atom, and is listed with 12 atoms in its primitive cell. On its own mesh of k-points, that structure's gap is 0.6 eV in r²SCAN+U (a full calculation may find another magnetic order, and a gap that differs by about 1 eV).", "Another structure of this formula, a measured one (COD 3000344) in space group P2_1/c too but with its atoms arranged differently, lies 16 meV per atom below the crystal.", "Occupations of the d shells' natural orbitals, out of 1 for each spin, with U = 1 eV on V: V1, majority 0.94, 0.34, 0.33, 0.30, 0.26 and minority 0.29, 0.27, 0.18, 0.17, 0.10; V2, majority 0.91, 0.36, 0.30, 0.29, 0.27 and minority 0.31, 0.26, 0.17, 0.15, 0.11.", "The electrons with a U may settle in several states, and this is the lowest that a search found in this cell.", "The band gap is indirect, from the zone-boundary point k = (0.5, 0, 0) to a point near k = (0.5, 0.15, 0). At their nearest, the two edges' k-points lie 0.18 Å⁻¹ apart. Both edges of the gap belong to the majority spin. The least direct gap within one spin lies at a point near k = (0.5, 0.07, 0). Here k is in the reciprocal axes of the conventional cell."]}, "run_times": {"relaxation_and_ground_state": ["The learned potential PET-OMat, first guess at the structure, which DFT may not use (24 atoms): 9 s on 4 vCPUs (AMD EPYC).", "r²SCAN+U single point, 5 runs (24 atoms): from 13 s (72 k-points, light settings) to 26 s (36 k-points, spin-polarised) on 4 vCPUs, summing to 88 s.", "r²SCAN+U single point, 20 runs (spin-polarised): from 8 s (24 atoms, 72 k-points, light settings) to 37 s (48 atoms, 80 k-points) on 16 vCPUs, summing to 5.8 min.", "r²SCAN+U search for the lowest filling of the orbitals, 2 runs (24 atoms, 12 k-points, spin-polarised, light settings): 17 to 44 s each on 4 vCPUs (AMD EPYC).", "r²SCAN+U relaxation, 4 runs (spin-polarised): from 26 s (24 atoms, 150 k-points, 2 steps) to 53 s (48 atoms, 40 k-points, 8 steps) on 16 vCPUs (AMD EPYC), summing to 2.7 min.", "r²SCAN+U single point with band energies, 3 runs (24 atoms, 160 k-points, spin-polarised): from 26 s (bands at 32 k-points) to 33 s (bands at 153 k-points) on 16 vCPUs (AMD EPYC), summing to 85 s.", "Together these used 2.8 vCPU-hours."]}}